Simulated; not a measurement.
{"formula": "BaAg2CrS4", "space_group": "I-42m", "property": "band gap", "method": {"name": "HSE06, without phonons or spin–orbit coupling", "program": "dft", "known_error": "In our tests on 44 magnetic insulators of 3d metals, HSE06 missed the measured gap, mostly an edge of absorption, by 0.7 eV on average, and was usually too wide."}, "notes": ["Whether the gap is direct is judged in the zone of the magnetic cell, which is twice as large as the crystal's primitive cell and folds its bands.", "HSE06 can open a false gap in a magnetic chalcogenide, pnictide or intermetallic compound of V, Cr, Fe, Co or Ni that is really a metal, or make a real gap far too wide: in one of our tests three times the measured one.", "The remaining notes are on the crystal's structure and ground state.", "r²SCAN can choose the wrong magnetic order, or give one to a crystal that really has none."], "values": {"band_gap_eV": 0.99, "gap_type": "indirect", "least_direct_gap_eV": 1.24}, "structure": {"cell": {"a": 6.753, "c": 8.192}, "sites": [["Ag", "4d", 0, 0.5, 0.25], ["Ba", "2a", 0, 0, 0], ["Cr", "2b", 0, 0, 0.5], ["S", "8i", 0.1876, 0.1876, 0.3462]], "relaxed_in": "r²SCAN", "starting_structure": "a calculated one from the Alexandria database"}, "ground_state": {"method": "r²SCAN", "program": "dft", "energy_above_hull_meV_per_atom": 76, "band_gap_eV": 0.5, "magnetic_order": "antiferromagnetic"}, "run_times": {"this_property": ["HSE06 single point with band energies, 2 runs (16 atoms, 3×3×3 k-mesh, bands at 5 k-points, spin-polarised): 48 to 49 s each on 16 vCPUs (AMD EPYC).", "PBEsol+U single point, 4 runs (16 atoms, 8 k-points, spin-polarised): 11 to 16 s each on 4 vCPUs (AMD EPYC), summing to 55 s.", "PBEsol+U search for the lowest filling of the orbitals (16 atoms, 8 k-points, spin-polarised, light settings): 53 s on 4 vCPUs (AMD EPYC).", "Together these used 33 vCPU-minutes."]}}